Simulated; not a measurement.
{"formula": "SrYbSi4N7", "space_group": "P6_3mc", "property": "infrared spectrum", "method": {"name": "r²SCAN, from the harmonic vibrations at Γ and the Born charges, with those charges from Berry phases, and with the electronic permittivity in HSE06", "program": "dft", "known_error": "In our tests of r²SCAN on 200 measured infrared and Raman lines of 41 crystals, half of the frequencies were within 1.6% and nine in ten within 7%, soft ones worst, but no intensity was compared with a measurement; none of those tests was on a magnet."}, "notes": ["In our tests HSE06's electronic permittivity was 5% below the measured one in MnO, and 7 to 25% below PBEsol+U's in four oxides.", "By symmetry, the optical modes are 13E2, seen in Raman spectra alone; 9A1 + 12E1, seen in both Raman and infrared spectra; and 3A2 + 10B1 + 3B2, seen in neither.", "Only a few kinds of bond are examined in naming a mode's motion, so it may also stretch others.", "The magnetic order has less symmetry than the atoms, and the modes are averaged over its domains, so any splitting that it causes is left out.", "The lines are at their harmonic, transverse frequencies. Stability away from Γ wasn't calculated. Intensities are areas, averaged over directions and for a mole of the formula as it's written. A relative one has the largest as 100, and is null where symmetry forbids the line. Brackets give the direction of the field that is absorbed. Only the main shares of the kinetic energy are given.", "The values leave out spin–orbit coupling.", "The remaining notes are on the crystal's structure and ground state.", "r²SCAN binds trivalent Yb too weakly, by about 0.6 eV for each Yb atom beyond its usual error, and divalent YbCl₂ by 0.4, in our tests against measurement. It also puts Yb's filled 4f levels too high, which narrows the gap of a compound of divalent Yb or closes it.", "Beside the open 4f shell of trivalent Ce, Eu or Yb, the gap in r²SCAN usually opens at the 4f levels, and was 4 to 8 times too narrow in our tests on five oxides.", "r²SCAN can choose the wrong magnetic order, or give one to a crystal that really has none."], "caution": "Some of these results are doubtful; see the notes after them.", "structure": {"cell": {"a": 5.981, "c": 9.756}, "sites": [["Sr", "2b", "1/3", "2/3", 0], ["Yb", "2b", "1/3", "2/3", 0.3707], ["Si", "2a", 0, 0, 0.4464], ["Si", "6c", 0.1737, 0.8263, 0.6804], ["N", "2a", 0, 0, 0.2556], ["N", "6c", 0.154, 0.846, 0.5065], ["N", "6c", 0.4893, 0.5107, 0.7337]], "relaxed_in": "r²SCAN", "starting_structure": "a calculated one from the Materials Project"}, "values": {"infrared_active_lines": 21, "strongest_line_cm-1": 806, "its_intensity_km_per_mol": 3890, "total_intensity_km_per_mol": 16319, "highest_polar_longitudinal_frequency_cm-1": 1078, "lines": [{"frequency_cm-1": 12, "symmetry": "B2", "relative_intensity": null, "raman_active": false, "kinetic_energy": "N 84%, Si 16%"}, {"frequency_cm-1": 91, "symmetry": "E2", "relative_intensity": null, "raman_active": true, "kinetic_energy": "Sr 82%, Yb 17%"}, {"frequency_cm-1": 105, "symmetry": "A2", "relative_intensity": null, "raman_active": false, "kinetic_energy": "N 85%, Si 15%"}, {"frequency_cm-1": 109, "symmetry": "E1 (⊥ c)", "relative_intensity": 7, "raman_active": true, "kinetic_energy": "Sr 80%"}, {"frequency_cm-1": 111, "symmetry": "B1", "relative_intensity": null, "raman_active": false, "kinetic_energy": "Sr 76%, Yb 24%"}, {"frequency_cm-1": 113, "symmetry": "E2", "relative_intensity": null, "raman_active": true, "kinetic_energy": "Yb 62%, N 16%"}, {"frequency_cm-1": 118, "symmetry": "A1 (∥ c)", "relative_intensity": 4, "raman_active": true, "kinetic_energy": "Sr 81%"}, {"frequency_cm-1": 163, "symmetry": "B1", "relative_intensity": null, "raman_active": false, "kinetic_energy": "Yb 74%, Sr 24%"}, {"frequency_cm-1": 169, "symmetry": "E2", "relative_intensity": null, "raman_active": true, "kinetic_energy": "N 43%, Si 42%"}, {"frequency_cm-1": 172, "symmetry": "E1 (⊥ c)", "relative_intensity": 9, "raman_active": true, "kinetic_energy": "Yb 46%, N 27%, Si 27%"}, {"frequency_cm-1": 194, "symmetry": "A1 (∥ c)", "relative_intensity": 6, "raman_active": true, "kinetic_energy": "Yb 56%, Si 23%, N 21%"}, {"frequency_cm-1": 211, "symmetry": "E1 (⊥ c)", "relative_intensity": 1, "raman_active": true, "kinetic_energy": "N 84%"}, {"frequency_cm-1": 252, "symmetry": "E2", "relative_intensity": null, "raman_active": true, "kinetic_energy": "N 78%, Si 16%"}, {"frequency_cm-1": 287, "symmetry": "E2", "relative_intensity": null, "raman_active": true, "kinetic_energy": "Si 70%, N 29%"}, {"frequency_cm-1": 297, "symmetry": "B1", "relative_intensity": null, "raman_active": false, "kinetic_energy": "Si 52%, N 48%"}, {"frequency_cm-1": 340, "symmetry": "E1 (⊥ c)", "relative_intensity": 13, "raman_active": true, "kinetic_energy": "Si 79%, N 21%"}, {"frequency_cm-1": 341, "symmetry": "A2", "relative_intensity": null, "raman_active": false, "kinetic_energy": "Si 57%, N 43%"}, {"frequency_cm-1": 344, "symmetry": "B2", "relative_intensity": null, "raman_active": false, "kinetic_energy": "Si 57%, N 43%"}, {"frequency_cm-1": 392, "symmetry": "E2", "relative_intensity": null, "raman_active": true, "kinetic_energy": "N 57%, Si 43%"}, {"frequency_cm-1": 400, "symmetry": "E1 (⊥ c)", "relative_intensity": 31, "raman_active": true, "kinetic_energy": "N 64%, Si 34%"}, {"frequency_cm-1": 422, "symmetry": "B1", "relative_intensity": null, "raman_active": false, "kinetic_energy": "Si 80%, N 19%"}, {"frequency_cm-1": 440, "symmetry": "A1 (∥ c)", "relative_intensity": 20, "raman_active": true, "kinetic_energy": "N 67%, Si 33%"}, {"frequency_cm-1": 442, "symmetry": "E1 (⊥ c)", "relative_intensity": 0, "raman_active": true, "kinetic_energy": "N 50%, Si 50%"}, {"frequency_cm-1": 452, "symmetry": "E2", "relative_intensity": null, "raman_active": true, "kinetic_energy": "N 50%, Si 48%"}, {"frequency_cm-1": 511, "symmetry": "E1 (⊥ c)", "relative_intensity": 4, "raman_active": true, "kinetic_energy": "N 63%, Si 36%"}, {"frequency_cm-1": 519, "symmetry": "B1", "relative_intensity": null, "raman_active": false, "kinetic_energy": "N 80%, Si 19%"}, {"frequency_cm-1": 529, "symmetry": "E2", "relative_intensity": null, "raman_active": true, "kinetic_energy": "N 65%, Si 34%"}, {"frequency_cm-1": 555, "symmetry": "E2", "relative_intensity": null, "raman_active": true, "kinetic_energy": "N 91%", "motion": "stretches Si–N"}, {"frequency_cm-1": 574, "symmetry": "A1 (∥ c)", "relative_intensity": 3, "raman_active": true, "kinetic_energy": "Si 73%, N 27%"}, {"frequency_cm-1": 587, "symmetry": "E1 (⊥ c)", "relative_intensity": 29, "raman_active": true, "kinetic_energy": "N 84%, Si 16%", "motion": "stretches Si–N"}, {"frequency_cm-1": 606, "symmetry": "A1 (∥ c)", "relative_intensity": 2, "raman_active": true, "kinetic_energy": "Si 80%, N 20%"}, {"frequency_cm-1": 645, "symmetry": "B1", "relative_intensity": null, "raman_active": false, "kinetic_energy": "Si 76%, N 24%", "motion": "stretches Si–N"}, {"frequency_cm-1": 687, "symmetry": "A1 (∥ c)", "relative_intensity": 30, "raman_active": true, "kinetic_energy": "N 82%, Si 18%", "motion": "stretches Si–N"}, {"frequency_cm-1": 714, "symmetry": "B1", "relative_intensity": null, "raman_active": false, "kinetic_energy": "N 84%, Si 16%", "motion": "stretches Si–N"}, {"frequency_cm-1": 743, "symmetry": "E1 (⊥ c)", "relative_intensity": 3, "raman_active": true, "kinetic_energy": "N 72%, Si 28%", "motion": "stretches Si–N"}, {"frequency_cm-1": 765, "symmetry": "E2", "relative_intensity": null, "raman_active": true, "kinetic_energy": "N 63%, Si 37%", "motion": "stretches Si–N"}, {"frequency_cm-1": 799, "symmetry": "A1 (∥ c)", "relative_intensity": 39, "raman_active": true, "kinetic_energy": "N 75%, Si 25%", "motion": "stretches Si–N"}, {"frequency_cm-1": 806, "symmetry": "E2", "relative_intensity": null, "raman_active": true, "kinetic_energy": "Si 50%, N 50%", "motion": "stretches Si–N"}, {"frequency_cm-1": 806, "symmetry": "E1 (⊥ c)", "relative_intensity": 100, "raman_active": true, "kinetic_energy": "N 50%, Si 50%", "motion": "stretches Si–N"}, {"frequency_cm-1": 809, "symmetry": "B1", "relative_intensity": null, "raman_active": false, "kinetic_energy": "N 88%"}, {"frequency_cm-1": 814, "symmetry": "A1 (∥ c)", "relative_intensity": 0, "raman_active": true, "kinetic_energy": "N 95%", "motion": "stretches Si–N"}, {"frequency_cm-1": 873, "symmetry": "B2", "relative_intensity": null, "raman_active": false, "kinetic_energy": "N 72%, Si 28%", "motion": "stretches Si–N"}, {"frequency_cm-1": 873, "symmetry": "A2", "relative_intensity": null, "raman_active": false, "kinetic_energy": "N 73%, Si 27%", "motion": "stretches Si–N"}, {"frequency_cm-1": 890, "symmetry": "B1", "relative_intensity": null, "raman_active": false, "kinetic_energy": "N 80%, Si 20%", "motion": "stretches Si–N"}, {"frequency_cm-1": 905, "symmetry": "E2", "relative_intensity": null, "raman_active": true, "kinetic_energy": "N 78%, Si 22%", "motion": "stretches Si–N"}, {"frequency_cm-1": 918, "symmetry": "E1 (⊥ c)", "relative_intensity": 69, "raman_active": true, "kinetic_energy": "N 79%, Si 21%", "motion": "stretches Si–N"}, {"frequency_cm-1": 961, "symmetry": "E2", "relative_intensity": null, "raman_active": true, "kinetic_energy": "N 79%, Si 21%", "motion": "stretches Si–N"}, {"frequency_cm-1": 962, "symmetry": "E1 (⊥ c)", "relative_intensity": 16, "raman_active": true, "kinetic_energy": "N 77%, Si 23%", "motion": "stretches Si–N"}, {"frequency_cm-1": 993, "symmetry": "A1 (∥ c)", "relative_intensity": 35, "raman_active": true, "kinetic_energy": "N 86%", "motion": "stretches Si–N"}, {"frequency_cm-1": 1058, "symmetry": "B1", "relative_intensity": null, "raman_active": false, "kinetic_energy": "N 76%, Si 24%", "motion": "stretches Si–N"}]}, "ground_state": {"method": "r²SCAN", "program": "dft", "energy_above_hull_meV_per_atom": 0, "magnetic_order": "ferromagnetic", "kind_of_order_is_decided_in_this_method": false}, "notes_on_the_results": {"notes": ["The Born charges, as means over directions and each element's atoms, are 2.57 for Sr, 3.79 for Yb, 3.24 for Si and −2.76 for N. A line's dipole needn't follow from the mean Born charges, since their principal values run from −3.24 to −2.05 for N.", "The lowest vibration at Γ, at 12 cm⁻¹, is too near zero to tell whether the crystal would distort.", "The open shell's electrons have several states, with different dipoles. 36 of the 46 moved cells for the Born charges took their starting electrons from the resting crystal, and each one's energy shows that it kept that state.", "The remaining notes are on the crystal's structure and ground state.", "The magnetic order is undecided, since the lowest states are too close to rank with confidence.", "The gap depends on the order: in r²SCAN and on the same k-points, another state, with opposed spins and no net moment, has a gap that is 0.11 eV wider."]}, "run_times": {"this_property": ["r²SCAN finite-difference Γ-point phonons with their ground state (26 atoms, 144 k-points, spin-polarised): 64 min on 16 vCPUs (AMD EPYC).", "r²SCAN single point with Berry-phase polarisation, 47 runs (26 atoms, 196 k-points, spin-polarised): 2.9 to 49 min each on 16 vCPUs, summing to 16 h.", "r²SCAN series of single points with Berry-phase polarisation, all started from the first one's electrons, 7 runs (26 atoms, 196 k-points, spin-polarised): from 11 min (3 cells) to 51 min (7 cells) on 16 vCPUs (Intel Xeon), summing to 3.1 h.", "HSE06 single point (26 atoms, 32 k-points, spin-polarised): 13 min on 16 vCPUs (AMD EPYC).", "HSE06 DFPT permittivity and Born charges with their ground state (26 atoms, 32 k-points, spin-polarised): 34 min on 32 vCPUs (AMD EPYC).", "Together these used 341 vCPU-hours."]}}